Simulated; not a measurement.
{"formula": "C20H14F2N2", "space_group": "P2_1/c", "property": "refractive index and optical absorption", "method": {"name": "r²SCAN+rVV10 by independent particles, moved to HSE06's gap, without excitons, local fields, phonons or spin–orbit coupling", "program": "dft", "known_error": "In our tests on three crystals of molecules or rare-gas atoms the refractive index was 6 to 9% too high, partly because their relaxed cells are denser than the measured ones."}, "notes": ["Local fields, which are strong in a molecule or a molecular ion, would lower the index most along its bonds, and can halve the birefringence.", "The onsets rest on HSE06's gap, which is too narrow in such crystals, and leave out excitons, which lower a real edge and so take back much of that error, or reverse it. In our two tests, that gap lay 0.3 and 0.4 eV above the measured edge of absorption."], "caution": "The crystal's structure or ground state is in some doubt; see the notes after the results.", "structure": {"cell": {"a": 6.77, "b": 11.193, "c": 10.049, "beta": 104.78}, "sites": [["C", "4e", 0.0545, 0.1065, 0.4496], ["C", "4e", 0.0672, 0.5252, 0.142], ["C", "4e", 0.1221, 0.0821, 0.5885], ["C", "4e", 0.1949, 0.0189, 0.874], ["C", "4e", 0.23, 0.6291, 0.5654], ["C", "4e", 0.257, 0.5138, 0.5184], ["C", "4e", 0.2823, 0.6558, 0.7047], ["C", "4e", 0.3412, 0.0715, 0.1181], ["C", "4e", 0.3643, 0.5672, 0.8006], ["C", "4e", 0.3951, 0.0476, 0.2575], ["H", "4e", 0.0982, 0.1887, 0.4077], ["H", "4e", 0.2082, 0.1136, 0.851], ["H", "4e", 0.22, 0.1462, 0.6547], ["H", "4e", 0.1635, 0.6962, 0.4893], ["H", "4e", 0.2562, 0.7447, 0.7397], ["H", "4e", 0.4035, 0.5876, 0.9096], ["H", "4e", 0.4601, 0.1182, 0.3291], ["N", "4e", 0.1247, 0.5588, 0.2801], ["F", "4e", 0.3739, 0.1829, 0.0764]], "relaxed_in": "r²SCAN+rVV10", "starting_structure": "a measured one from the Crystallography Open Database"}, "values": {"refractive_index_at_long_wavelengths": 2.02, "electronic_permittivity": 4.08, "refractive_index_at_589_nm": 2.37, "refractive_index_at_589_nm_by_polarisation": {"at 3° from a": 1.61, "along b": 1.9, "nearly perpendicular to the ab plane": 3.26}, "birefringence_at_long_wavelengths": 0.957, "birefringence_at_589_nm": 1.649, "abbe_number": null, "onset_of_direct_absorption_at_1_per_μm_eV": 2.5, "onset_above_band_gap_eV": 0.04, "onset_of_direct_absorption_at_10_per_μm_eV": 2.53, "direct_absorption_at_589_nm_per_μm": 0, "efficiency_of_an_ideal_solar_cell_0.5_μm_thick_by_direct_absorption_percent": 12.2}, "ground_state": {"method": "r²SCAN+rVV10", "program": "dft", "energy_above_hull_meV_per_atom": 282, "magnetic_order": "none"}, "notes_on_the_results": {"notes": ["Every transition is moved up by 0.61 eV, which makes the least direct gap 2.50 eV, as in HSE06. The band gap in HSE06 is 2.46 eV, and without phonons nothing is absorbed between the two.", "The transition across r²SCAN+rVV10's least direct gap, at Γ, is allowed: its Kane energy 2|p|²/m is 2.94 eV, as a mean over polarisations. That is summed over the 2 transitions within about 0.03 eV of the lowest. Another strong transition lies only 0.06 eV higher, and isn't counted.", "Some polarisation reaches 1 per μm at 2.50 eV, and at 3.69 eV all of them do, a spread of 1.19 eV. The first polarisation lies nearly perpendicular to the ab plane and the last at 21° from a, 71° apart.", "Up to 10 eV, the mean ε₂, smoothed by 0.1 eV, has 5 peaks, of which the lowest in energy and the most prominent are 7.5 at 2.7 eV, 1.3 at 4.1 eV, 3.1 at 4.6 eV and 3.0 at 6.5 eV.", "The mean index rises by 1.3358 from 656 to 486 nm, for an Abbe number of 1.0, which doesn't count, since the crystal absorbs at or near those wavelengths.", "Sunlight (AM1.5G) offers 6.7 mA/cm² above the band gap of 2.46 eV, of which a film 500 nm thick on a mirror, with no reflection at its front, absorbs 6.1. With only the radiative loss of a perfect absorber with that gap, a film's efficiency would be 12.2%.", "The remaining notes are on the crystal's structure and ground state.", "Its volume ends 6% smaller than in the measured structure from which it began. The calculation leaves out thermal and zero-point expansion.", "In our tests on crystals of molecules, so narrow a gap in r²SCAN+rVV10 was typically 25 to 40% narrower than HSE06's, which may itself be too narrow."]}, "run_times": {"this_property": ["HSE06 single point with band energies (76 atoms, 12 k-points, bands at 6 k-points): 43 s on 32 vCPUs (Intel Xeon).", "r²SCAN+rVV10 single point with independent-particle optics (76 atoms, 36 k-points, 298 bands, k·p interpolation between the k-points): 2.5 min on 16 vCPUs (AMD EPYC).", "r²SCAN+rVV10 single point with independent-particle optics (76 atoms, 36 k-points, 1 k-point for the optics, 98 empty bands): 58 s on 16 vCPUs (Intel Xeon).", "Together these used 79 vCPU-minutes."]}}